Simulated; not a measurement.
{"formula": "Ta2Pt3Se8", "space_group": "Pbam", "property": "point defect", "of": {"defect": "W on Ta's site"}, "method": {"name": "r²SCAN supercell at one k-point, searched from several starting structures in PBEsol, corrected for its size, and set against HSE06's band edges", "program": "VASP 6.6.1, with our DFT code for the band edges and the permittivity, and pydefect 0.10.1 for the correction"}, "notes": ["Charges from +1 to −1 were calculated, in a supercell of 78 atoms whose images lie 10.8 Å apart. There, at one mean-value k-point, away from Γ, VASP relaxed eleven defect structures with PBEsol, and then, with r²SCAN, the best at each charge that the defect held. A relaxation stops, often at its first step in the second functional, once it is predicted to gain under 4 meV more in the first or 8 meV in the second, and that gain is counted. One that runs out of steps may have up to 50 meV left. The size correction (after Kumagai and Oba) uses a static permittivity of 11.7 to 18.6 by axis.", "Spin–orbit coupling is left out, though it is strong in the 5d shell of W, so any level or spin that involves that shell is less sure."], "caution": "Some of these results are doubtful; see the notes after them.", "structure": {"cell": {"a": 11.07, "b": 15.297, "c": 3.587}, "sites": [["Pt", "2a", 0, 0, 0], ["Pt", "4g", 0.1441, 0.2778, 0], ["Ta", "4h", 0.2006, 0.8749, 0.5], ["Se", "4g", 0.0308, 0.8418, 0], ["Se", "4g", 0.2216, 0.9996, 0], ["Se", "4h", 0.0667, 0.3747, 0.5], ["Se", "4h", 0.2347, 0.7085, 0.5]], "relaxed_in": "r²SCAN", "starting_structure": "a calculated one from the Materials Project"}, "values": {"host_band_gap_eV": 1.17, "stable_charges": [1, 0], "further_charges_may_be_stable": true, "transition_levels": [{"charges": "+1/0", "above_valence_band_eV": null, "below_conduction_band_eV": null}], "formation_energy_with_fermi_level_at_valence_band_top_eV": {"+1": -0.05, "0": null, "-1": 2.36}, "formation_energy_with_fermi_level_in_mid_gap_eV": 0.54, "growth_for_these_energies": {"favours_the_defect": "most", "chemical_potentials_from_elements_at_0_K_eV": {"W": -0.76, "Ta": -2.18}, "in_equilibrium_with": ["solid PtSe₂ from the Materials Project", "solid TaPt₃ from the Materials Project", "solid WSe₂ from the Materials Project"]}, "unpaired_electrons": {"+1": 0, "0": 1}}, "ground_state": {"method": "r²SCAN", "program": "our DFT code", "energy_above_hull_meV_per_atom": 0, "magnetic_order": "none"}, "notes_on_the_results": {"notes": ["Aligned by the mean electrostatic potential, HSE06's valence-band top lies 0.25 eV below r²SCAN's, and its conduction-band bottom 0.06 eV above r²SCAN's, whose gap is 0.86 eV with the supercell's settings. These values leave out spin–orbit coupling, which narrows the ground state's gap by 0.05 eV. Unless it is said below, a deep level stays put while those edges move, so its depth changes by that edge's shift.", "It isn't known whether the defect can turn negative.", "At a charge of +1, it has 6 Se at 2.53 to 2.60 Å and 2 Pt at 2.89 Å, where Ta had 6 Se at 2.57 to 2.65 Å and 2 Pt at 2.90 Å. At a charge of 0 the defect has the localised electron. 36% of its orbital is on one W, with 6% on one Pt nearby. The W's 6 bonds to Se, of 2.53 to 2.60 Å, change by between −0.01 and +0.02 Å.", "Where W has a partly filled d or f shell, its levels are less sure, since r²SCAN misplaces such a shell. At a charge of −1 the extra electrons spread widely from each of the search's usual starting structures that settled in PBEsol, whose conduction band lies too low. So four distorted starting structures were relaxed again at a k-point where that band lies 0.39 eV higher. None gave a settled structure with those electrons localised in the gap. A DX centre isn't ruled out.", "These further numbers aren't settled. The distortion that traps the electron costs 0.06 eV, so that its light would peak at 0.97 eV.", "At a charge of 0 the electron is loosely trapped. In our tests such ones came out up to 1.1 eV deeper than in HSE06, so that charge's energy and levels aren't settled.", "These numbers aren't settled, and are only for information. With the Fermi level at the valence-band top, the formation energy came out at 0.98 eV at a charge of 0. A localised carrier's energy is from an orbital of the distorted cell without it, and moves with its band edge from r²SCAN to HSE06. Counted from the valence-band top, the runs put the level (+1/0) at 1.03 eV.", "With the Fermi level less than 0.05 eV above the valence-band top its energy is below zero, so it would form until it had pushed the Fermi level back.", "At a charge of −1, where it isn't stable, the last carriers may be the band's own, which only so small a cell holds near the defect. Only the nearest neighbours are listed, so longer bonds may be left out.", "The remaining notes are on the crystal's structure and ground state.", "At its size, the gap in r²SCAN is typically 20 to 40% too narrow, by our tests, and can be under half the real one."], "on_the_method": {"known_error": "Twenty donors' levels were 0.15 eV from measured ones on average, but the seven deeper than 0.1 eV were 0.4 off and the worst 1.4; formation energies were 0.5 eV off for Schottky and Frenkel pairs, nearly all in halides, and a like calculation of neutral oxygen vacancies was 0.8 eV off."}}, "run_times": {"this_property": ["Our DFT code, r²SCAN single point (26 atoms, 20 k-points): 24 s on 4 vCPUs (AMD EPYC).", "Our DFT code, HSE06 single point with band energies (26 atoms, 24 k-points, bands at 2 k-points): 5.2 min on 32 vCPUs (AMD EPYC).", "Our DFT code, HSE06 single point (26 atoms, 24 k-points): 4.2 min on 32 vCPUs (AMD EPYC).", "Our DFT code, r²SCAN single point with band energies (26 atoms, 32 k-points, bands at 4 k-points): 42 s on 4 vCPUs (AMD EPYC).", "Our DFT code, r²SCAN DFPT Γ-point phonons, permittivity and Born charges with their ground state (26 atoms, 40 k-points, further k-points of its own for the field's response): 15 s on one H100 GPU.", "pydefect, finite-size charge corrections, 16 runs: 2 to 4 s each on 4 vCPUs, summing to 42 s.", "Its runs, timed or not, include those on the perfect crystal, and any on an element, but not those behind its hull of competing phases."]}}